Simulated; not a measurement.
{"formula": "CoIr", "space_group": "C2/m", "property": "magnetocrystalline anisotropy and orbital moments", "method": {"name": "r²SCAN with spin–orbit coupling, in the projected form, by second variation, summed by tetrahedra", "program": "dft", "known_error": "On 20 ferromagnetic metals in our tests, given their measured structures and orders, it had the measured easy direction for 16 and the anisotropy constant within a factor of two for 10, but another order can reverse its sign. r²SCAN has no unique form for spins that can tilt. On 60 random magnets with small cells, in the DFT code but with smearing, older PAW data and coarser k-meshes, the spin–orbit part in its multicollinear form, which we trust less, differed from the projected form's by a median of 21%, and had the other sign for 6. In the projected form, second variation came within 10% of self-consistent runs for 56 of the 58 of those that had both."}, "notes": ["The anisotropy field is 2K/M, the magnetic hardness is √(K/μ₀M²), and the bound on the energy product is for a coercivity as large as that field.", "With so heavy an element, second variation can be a third off a self-consistent result.", "The anisotropy is for 0 K, and includes the dipolar energy. We haven't tested the orbital moments against measurements.", "The remaining notes are on the crystal's structure and ground state.", "r²SCAN puts the magnetic metals Cr, Fe and Co too low in energy beside many of their compounds, so one that has been made can seem unstable, most of all where that element is among its competing phases.", "r²SCAN can give a metal moments that are too large, or that the real one lacks, and can choose the wrong order."], "values": {"anisotropy_constant_MJ_per_m3": 18.4, "anisotropy_energy_meV_per_magnetic_atom": 2.9, "easy_axis": "[−0.40 0 1]", "hard_axis": "[0.51 0 1]", "direction_is_clear_of_the_k_point_error": true, "anisotropy_field_T": 40, "magnetic_hardness_parameter": 4.15, "bound_on_the_energy_product_kJ_per_m3": 268, "spin_magnetisation_T": 1.16, "orbital_moments_μB": {"spins along [−0.40 0 1]": {"Co": 0.107, "Ir": 0.034}, "spins along b": {"Co": 0.099, "Ir": 0.072}}}, "structure": {"cell": {"a": 9.545, "b": 2.675, "c": 4.535, "beta": 117.83}, "sites": [["Co", "4i", 0.1287, 0, 0.2965], ["Ir", "4i", 0.3765, 0, 0.2068]], "relaxed_in": "r²SCAN", "starting_structure": "a calculated one from the Alexandria database"}, "ground_state": {"method": "r²SCAN", "program": "dft", "energy_above_hull_meV_per_atom": 11, "magnetic_order": "ferromagnetic"}, "notes_on_the_results": {"notes": ["Spin–orbit coupling is added to the collinear state by second variation. In r²SCAN the spin moments within atomic spheres are Co 2.12, Ir 0.56 μB. The magnetic atoms are taken to be those of Co.", "The easiest direction is [−0.40 0 1]. Spins along b cost 2.95 meV per magnetic atom more, and along [0.51 0 1], the hardest, 5.18. The barrier between the first two is K = 18.44 MJ/m³, to within about 0.45 from the k-points and how they are summed.", "In meV per magnetic atom, the energy along b less that along [−0.40 0 1] is made of +2.94 from spin–orbit coupling in second variation with smearing, +0.03 from removing the smearing and −0.02 from the dipolar fields between the atoms (without a sample's shape). Half the change in each element's spin–orbit energy is Co −0.85, Ir +3.74. That splits what two elements cause together equally between them, and would add up to the first part if second order were exact.", "Orbital moments are means over a site's atoms, projected on orthogonalised (Löwdin) atomic orbitals, in second variation, and positive where parallel to the atom's spin.", "The dipolar part is summed over the spin density of the run without spin–orbit coupling. It leaves out each atom's field on itself, taking an atom to be all the points that lie nearest to it.", "In its projected form, r²SCAN sees the spin density only along the direction that is being tested, so a tilt of the spins away from that direction has no exchange field.", "The finest k-mesh has 6,272 points. The directions' energies are summed on it by tetrahedra, which have no smearing but converge more slowly with the k-mesh. The density, the spin and orbital moments and the elements' shares have a Gaussian smearing of 0.1 eV. The PAW data and the cutoff, of 627 eV, are the defaults of the DFT code."]}, "run_times": {"this_property": ["r²SCAN single point (4 atoms, 784 k-points, spin-polarised): 18 s on 4 vCPUs (Intel Xeon).", "NumPy and SciPy, dipolar sum over the spin density: 1 s on 4 vCPUs (Intel Xeon).", "r²SCAN single point with force-theorem magnetic anisotropy, continued from the converged state (4 atoms, 784 k-points, 6,272-point k-mesh for the non-self-consistent bands, spin-polarised): 3.5 min on 4 vCPUs (Intel Xeon).", "Together these used 15 vCPU-minutes."]}}